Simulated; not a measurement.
{"step": "CH3CH* → CH2CH* + H*", "face": "NiSi(111)", "about": "Part of a network of reactions for the thermal atomic layer deposition of NiSi on itself. The slab was cut from the crystal at rev-vdW-DF2's lattice (a = 5.156, b = 3.364, c = 5.600 Å), and is 8.2 Å thick, with its lowest 57% of atoms held and Ni and Si outermost. In rev-vdW-DF2 it had the lowest surface energy, by only 1 to 3%, of 39 endings of 9 low-index faces that aren't polar, each in its smallest cell, at chemical potentials midway between those of the film's equilibria with its two neighbouring solids. In rev-vdW-DF2's tests of this slab with Cl, CO and an adatom, a finer k-mesh than the energies' moved an energy of adsorption by up to 0.01 eV (0.8%), a wider cell (where the site was the same) by 0.009 eV (0.7%), and more held layers by 0.03 eV (2.3%), where the percentages are of those energies' mean size.", "method": "Plane-wave PAW DFT in our DFT code. rev-vdW-DF2 made the structures and vibrations, from starts that learned potentials proposed, and r²SCAN+rVV10, optB88-vdW and RPBE are single points on those structures. optB88-vdW is close kin to rev-vdW-DF2, so their agreement shows little, and RPBE has no dispersion, so it binds large fragments too weakly. A star marks what is adsorbed. Each fragment is alone in its cell on a clean face, where a film that grows is crowded and rough. Energies are electronic, with no zero-point energy unless they say so. The slab is Ni42Si48, with its lowest 51 atoms held, in a cell of 1.16 nm² by 25 Å, with a dipole correction. Its k-mesh is 2×2 shifted for structures and 3×3 shifted for energies, which are extrapolated from a Gaussian smearing of 0.2 eV. Each energy had a search for lower electronic states. rev-vdW-DF2's also tested for a magnet, and the other methods have spin only where it found one. Wavenumbers are with the slab held still, so by the reduced mass the stretch of a bond to one of its atoms is too low, by up to about half where that atom is much the lighter. Reactants and products are each at their lowest found, and apart, from runs that aren't among those timed here. Atoms count as bonded within 1.22 times the sum of their covalent radii plus 0.1 Å, and hollows of different stacking aren't told apart.", "search": "The learned potential PET-MAD began 18 scans and 40 guesses with the bonds half made, and refined the lowest, which it also tried at 24 other places. Another learned potential climbed from 32 copies of the lowest tops. DFT tried 2 of the lowest paths, and a lower one may exist. Moves between sites and conformers are taken to be faster than the step. One calculator jumped between all these structures, which is the likely cause of any warning on its trajectory's energy.", "known_errors": ["Against 15 barriers of small molecules on Ru, Rh, Ir and NiAl, derived from measurements (three are those of functionals that match molecular beams, one of them RPBE), the mean absolute error was 0.41 eV (46% of the mean size) in rev-vdW-DF2, 0.50 (55%) in r²SCAN+rVV10, 0.35 (39%) in optB88-vdW and 0.16 (18%) in RPBE. On average rev-vdW-DF2 put the 7 from the gas 0.56 eV (77%) too low, the 5 splittings on the surface 0.29 eV (31%) too low and the 3 recombinations 0.28 eV (22%) too high. In rev-vdW-DF2, 29 differences between them of over 0.2 eV (0.87 on average) were 58% off, and 86% had the right sign. So rev-vdW-DF2 missed our pass mark (0.2 eV and 25%, with differences under 50% off and 85% right in sign). RPBE met it. Trends between faces are barely tested. No measured case had a halogen, a precursor or a large ligand, or was on Mo or a silicide.", "A random 162 steps were searched again on PET-MAD alone, about three times as hard and from another seed. In rev-vdW-DF2 its top was over 0.1 eV lower (about 14% of a typical barrier) in 24, and that much higher in 11. Only 10 of the lower ones were converged saddles that lead to the products, and those were at most 0.5 eV lower.", "As a test of the program alone, VASP made r²SCAN+rVV10 single points on the same structures for 1099 steps of smaller fragments without spin. Its barriers differed from our DFT code's by a mean 0.004 eV (0.6% of their mean size), and by at most 0.03."], "outcome": "The top is a saddle that was converged on DFT's forces, with a negative curvature along its mode. DFT relaxations from its two sides gave the structures before and after it. Those could stop at 0.05 eV/Å, so either may be a shelf and no true minimum.", "top_above_the_reactants_eV": {"rev-vdW-DF2": 1.31, "r²SCAN+rVV10": 1.27, "optB88-vdW": 1.43, "RPBE": 1.42, "range": "0.16 eV, 12% of their mean size (0.16 eV without RPBE)"}, "reaction_energy_eV": {"rev-vdW-DF2": -0.65, "r²SCAN+rVV10": -0.82, "optB88-vdW": -0.64, "RPBE": -0.59, "range": "0.23 eV, 34% of their mean size (0.18 eV without RPBE)", "signs": "agree"}, "rates": {"about": "By transition-state theory, at kT/h over the highest in free energy of the top and the two sides, with no tunnelling, diffusion or count of equivalent paths. Where two fragments meet, a constant is per site, and is to be multiplied by both coverages. The adsorbate's atoms vibrate harmonically on a rigid slab, with imaginary modes and those under 50 cm⁻¹ raised to that, which understates the entropy of what is loosely bound.", "°C": [200, 300, 400], "forward": {"rev-vdW-DF2_zero_point_change_to_the_top_eV": -0.16, "rev-vdW-DF2_prefactor_over_the_top_at_300_°C_per_s": "1.9e+12", "log10_rate_constant_per_s": {"rev-vdW-DF2": [0.0, 2.2, 3.7], "r²SCAN+rVV10": [0.5, 2.6, 4.1], "optB88-vdW": [-1.3, 1.1, 2.8], "RPBE": [-1.2, 1.2, 2.9], "range": [1.8, 1.5, 1.3], "range_without_RPBE": [1.8, 1.5, 1.3]}}, "backward": {"rev-vdW-DF2_zero_point_change_to_the_top_eV": -0.07, "rev-vdW-DF2_prefactor_over_the_top_at_300_°C_per_s": "1.1e+13", "log10_rate_constant_per_s": {"rev-vdW-DF2": [-7.2, -3.6, -1.1], "r²SCAN+rVV10": [-8.5, -4.7, -2.0], "optB88-vdW": [-8.4, -4.6, -1.9], "RPBE": [-7.8, -4.1, -1.5], "range": [1.3, 1.1, 0.9], "range_without_RPBE": [1.3, 1.1, 0.9]}}}, "in_rev-vdW-DF2": {"apart": {"CH3CH*": "C to 2 Si", "CH2CH*": "C to 2 Si; C to 1 Si", "H*": "H to 1 Si"}, "along_the_path": {"before": {"eV_against_the_top_on_the_structures_mesh": -1.21, "parting_C3–H5_Å": 1.1, "bonded": "C to 2 Si"}, "top": {"eV_against_the_top_on_the_structures_mesh": 0.0, "parting_C3–H5_Å": 1.47, "bonded": "C to 2 Si; C to 1 Si; H to 1 Si"}, "after": {"eV_against_the_top_on_the_structures_mesh": -1.3, "parting_C3–H5_Å": 3.09, "bonded": "C to 2 Si; C to 1 Si; H to 2 Ni and 1 Si"}}, "at_the_top": {"bonds_to_the_slab_Å": {"C1–Si(s)": [1.92, 1.97], "C3–Si(s)": [2.25], "H5–Si(s)": [1.72]}, "own_bonds_Å": {"C1–H2": 1.1, "C1–C3": 1.52, "C3–H4": 1.1, "C3–H6": 1.11}, "bader_charge_e": -1.49, "bader_charges_e": {"C1": -1.21, "H2": 0.04, "C3": -0.29, "H4": 0.06, "H5": -0.14, "H6": 0.05}, "work_function_eV": {"clean": 4.92, "with_it": 4.43}, "largest_move_of_a_slab_atom_Å": 0.22, "wavenumbers_cm-1": "1175i 217 251 378 480 547 715 820 875 966 996 1018 1115 1329 1469 2903 2962 2969", "structure_Å": "C1 0.00 0.00 1.09; H2 -0.65 -0.45 1.86; C3 1.11 0.85 1.68; H4 1.55 0.43 2.61; H5 2.28 0.25 1.02; H6 0.86 1.90 1.88; Si(s) -1.00 0.89 -0.27; Si(s) 0.77 -1.27 -0.19; Si(s) 2.25 1.51 -0.15"}}, "run_times": ["a search for a fragment's poses with the learned potential PET-MAD (96 atoms): 250 s on 16 vCPUs (AMD EPYC).", "a search for a step's saddles with the learned potential PET-MAD (96 atoms): 1,041 s on 16 vCPUs (AMD EPYC).", "rev-vdW-DF2 search for a saddle and its ends in our DFT code, with the learned potential PET-MAD choosing the steps (96 atoms): 1,032 s on 16 vCPUs (AMD EPYC).", "rev-vdW-DF2 relaxation of a slab in our DFT code (90 atoms): 40 s on 16 vCPUs (AMD EPYC).", "rev-vdW-DF2 single point on a slab in our DFT code, with a search for lower electronic states, 3 runs (90 to 96 atoms): 27 to 348 s each on 16 vCPUs (AMD EPYC).", "r²SCAN+rVV10 single point on a slab in our DFT code, with a search for lower electronic states, 2 runs (90 to 96 atoms): 126 to 225 s each on 16 vCPUs (AMD EPYC).", "optB88-vdW single point on a slab in our DFT code, with a search for lower electronic states, 2 runs (90 to 96 atoms): 44 to 67 s each on 16 vCPUs (AMD EPYC).", "RPBE single point on a slab in our DFT code, with a search for lower electronic states, 2 runs (90 to 96 atoms): 29 to 57 s each on 16 vCPUs (AMD EPYC).", "searches for saddles and their ends with a learned potential, and not DFT (96 atoms): 8 s on one shared H100.", "rev-vdW-DF2 force constants of an adsorbate by finite differences in our DFT code (96 atoms): 625 s on 16 vCPUs (AMD EPYC)."]}